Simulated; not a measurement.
{"formula": "GdSBr", "space_group": "P2_1/c", "property": "orbital make-up of the electronic states", "method": {"name": "r²SCAN+rVV10, with Löwdin's projections of the states", "program": "our DFT code", "known_error": "In our tests on 61 crystals, our DFT code and VASP agreed within 0.05 eV on a centre and 1 point on a share nine times in ten, but another choice of orbitals often changes a share by 10 to 60% of itself, and typically moves a centre by 0.1 eV, or by 0.3 for an early metal's d and 0.7 for a metal's p."}, "notes": ["Our DFT code projects the states on free atoms' orbitals, made orthogonal by Löwdin's method, and our own script averages over energy, so counts and shares are approximate.", "A shell's centre is the mean energy of the middle 80% of its filled states, over all its element's atoms, and its marks are the means around their 10% and 90% points. Its count includes its share of the bonds, so a formally empty shell has one too.", "r²SCAN puts Gd's filled 4f states about 3 eV too high, and its empty ones too low.", "Energies are from the valence-band top, and states are counted down to −12 eV, or −17 for Gd 5d, S 3p and Br 4p. A shell may have gaps between its marks, so its centre is a mean and needn't be a level. Weight in a distant band can pull a mark far out, and the centre too.", "The shares of the highest filled and the lowest empty state are means over any states that are degenerate with them. Those within 0.3 eV can differ, since a flatter band nearby can outweigh that state.", "The rest of the states lies in shells that aren't named, such as most elements' outer s, or in no orbital, as between the atoms. Most metals' empty p shells aren't projected on, so their neighbours' counts and shares take in part of that weight.", "The d shell of Gd is wide enough to take in part of the neighbours' states, so its weight in the filled states can be too high.", "These states are calculated without spin–orbit coupling, which would split Br 4p and Gd 4f.", "The remaining notes are on the crystal's structure and ground state.", "The gap in r²SCAN+rVV10 is typically 20 to 30% too narrow, by our tests.", "r²SCAN+rVV10 can choose the wrong magnetic order, or give one to a crystal that really has none."], "caution": "The crystal's structure or ground state is in some doubt; see the notes after the results.", "values": {"filled_shells": {"Gd 5d": {"electrons_per_atom": 1.7, "centre_eV": null, "lower_mark_eV": null, "upper_mark_eV": -0.9}, "Gd 4f": {"electrons_per_atom": 7.1, "centre_eV": -4.23, "lower_mark_eV": -4.3, "upper_mark_eV": -4.1}, "S 3p": {"electrons_per_atom": 4.7, "centre_eV": -1.63, "lower_mark_eV": -3.3, "upper_mark_eV": -0.5}, "Br 4p": {"electrons_per_atom": 5.4, "centre_eV": -2.44, "lower_mark_eV": -3.7, "upper_mark_eV": -1.1}}, "shares_within_0.3_eV_of_the_valence_band_top_percent": {"S 3p": 81, "Gd 5d": 8, "Br 4p": 5, "Gd 4f": 3, "the rest": 2}, "shares_within_0.3_eV_of_the_conduction_band_bottom_percent": {"Gd 4f": 95, "Gd 5d": 3, "the rest": 1}, "shares_of_the_highest_filled_state_percent": {"S 3p": 83, "Gd 5d": 9, "Gd 4f": 3, "Br 4p": 3, "the rest": 2}, "shares_of_the_lowest_empty_state_percent": {"Gd 4f": 62, "Gd 5d": 33, "Br 4p": 1, "S 3p": 1, "the rest": 4}}, "structure": {"cell": {"a": 6.783, "b": 6.93, "c": 6.786, "beta": 99.21}, "sites": [["Gd", "4e", 0.1803, 0.0372, 0.2903], ["S", "4e", 0.0577, 0.7393, 0.5077], ["Br", "4e", 0.4161, 0.117, 0.7126]], "relaxed_in": "r²SCAN+rVV10", "starting_structure": "a calculated one from the Materials Project"}, "ground_state": {"method": "r²SCAN+rVV10", "program": "our DFT code", "energy_above_hull_meV_per_atom": 0, "magnetic_order": "antiferromagnetic", "kind_of_order_is_decided_in_this_method": false}, "notes_on_the_results": {"notes": ["Part of Gd 5d lies far down, among the s bands, which pull its lower mark down to −12.0 eV, and can pull its centre too, which comes out at −3.34 eV, so neither is given as a value.", "The remaining notes are on the crystal's structure and ground state.", "The magnetic order is undecided, since the lowest states are too close to rank with confidence."]}, "run_times": {"this_property": ["Our DFT code, r²SCAN+rVV10 single point with density of states (12 atoms, 4×4×4 k-mesh, 648-point k-mesh for the density of states, spin-polarised): 2.2 min on 16 vCPUs (AMD EPYC)."]}}